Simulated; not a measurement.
{"formula": "LaAgAu2", "space_group": "Pmmn", "property": "plasma frequency and Fermi velocity", "method": {"name": "r²SCAN", "program": "The DFT code and BoltzTraP2 26.3.1", "known_error": "In our tests on 28 metals, its plasma frequencies missed the measured ones by 13% in the median and were mostly too high, most of all in the magnets Fe and FeSn, at 1.7 and 2.6 times the measured."}, "notes": ["BoltzTraP2 interpolated the bands from 490 irreducible k-points. The sums over the Fermi surface are at 300 K, without spin–orbit coupling. The plasma frequency is Drude's, unscreened. All electrons are taken to have one mean free path λ, which isn't calculated. Correlations that make electrons heavier are left out."], "values": {"plasma_frequency_eV": 4.12, "rms_fermi_velocity_1e5_m_per_s": 5.83, "resistivity_times_mean_free_path_1e-16_ohm_m2": 18.1, "lowest_plasma_frequency_eV": 3.08, "highest_plasma_frequency_eV": 4.83, "resistivity_times_mean_free_path_along_best_axis_1e-16_ohm_m2": 13.9, "resistivity_times_mean_free_path_along_worst_axis_1e-16_ohm_m2": 29.0}, "structure": {"origin_choice": 2, "cell": {"a": 4.806, "b": 7.023, "c": 5.387}, "sites": [["La", "2a", 0.25, 0.25, 0.1795], ["Ag", "2b", 0.25, 0.75, 0.2673], ["Au", "4e", 0.25, 0.4785, 0.6853]], "relaxed_in": "r²SCAN", "starting_structure": "a calculated one from the Open Quantum Materials Database"}, "ground_state": {"method": "r²SCAN", "program": "dft", "energy_above_hull_meV_per_atom": 31, "magnetic_order": "none"}, "notes_on_the_results": {"notes": ["The plasma frequency is 4.83 eV along a, 4.25 along b and 3.08 along c, with a root mean square of 4.12. On their own k-mesh, these sums have 0.43 states per eV and atom at the Fermi level.", "The resistivity times λ is 13.9 × 10⁻¹⁶ Ω m² along a, 16.8 along b and 29.0 along c, with a harmonic mean of 18.1."]}, "run_times": {"this_property": ["r²SCAN single point with band energies (8 atoms, 240 k-points, bands at 84 k-points): 25 s on 4 vCPUs (Intel Xeon).", "r²SCAN single point with band energies, 4 runs (8 atoms, 240 k-points): from 8 s (bands at 200 k-points) to 18 s (bands at 320 k-points) on 16 vCPUs (AMD EPYC), summing to 57 s.", "BoltzTraP2, band interpolation and Boltzmann transport, 3 runs (8 atoms, 5 bands): from 5 s (200 irreducible k-points) to 6 s (84 irreducible k-points) on 4 vCPUs (AMD EPYC), summing to 16 s.", "Together these used 18 vCPU-minutes."]}}